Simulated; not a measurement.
{"formula": "LaFeGa4", "space_group": "Pmma", "property": "Bader charges", "method": {"name": "r²SCAN, with Bader's analysis of the density", "program": "our DFT code", "known_error": "In our tests on over 100 crystals, our DFT code's and VASP's mean charges of an element differed by 0.01 e in the median, and by about 0.3 e at most, in perchlorates, where our DFT code's match a calculation with all the electrons."}, "notes": ["Sites are numbered by element in the order of the structure's list, and are given only where an element's atoms differ by 0.05 e or more.", "A Bader charge is not an oxidation state: in a salt it's usually smaller, and in an alloy it also counts how the atoms share the space.", "Our own script averages the atoms' charges, and gives any maximum of the density on a bond between two like atoms of a non-metal or metalloid to those atoms.", "Electrons between the atoms, as in an electride, count as an atom's unless the density has a maximum there.", "The remaining notes are on the crystal's structure and ground state.", "r²SCAN puts the magnetic metals Cr, Fe and Co too low in energy beside many of their compounds, so one that has been made can seem unstable, most of all where that element is among its competing phases.", "r²SCAN can give a metal moments that are too large, or that the real one lacks, and can choose the wrong order."], "structure": {"cell": {"a": 7.657, "b": 4.104, "c": 7.02}, "sites": [["La", "2e", 0.25, 0, 0.3705], ["Fe", "2e", 0.25, 0, 0.8116], ["Ga", "2a", 0, 0, 0], ["Ga", "2f", 0.25, 0.5, 0.0405], ["Ga", "4j", 0.0728, 0.5, 0.6969]], "relaxed_in": "r²SCAN", "starting_structure": "a calculated one from the Alexandria database"}, "values": {"mean_charges_e": {"La": 1.37, "Fe": -0.34, "Ga": -0.26}, "charges_of_unlike_sites_e": {"Ga1": -0.09, "Ga2": -0.23, "Ga3": -0.36}, "mean_basin_volumes_Å3": {"La": 22.5, "Fe": 14.4, "Ga": 18.4}}, "ground_state": {"method": "r²SCAN", "program": "our DFT code", "energy_above_hull_meV_per_atom": 107, "magnetic_order": "antiferromagnetic"}, "run_times": {"this_property": ["Our DFT code, r²SCAN single point with Bader charges (24 atoms, 200 k-points, spin-polarised): 51 s on 16 vCPUs (AMD EPYC)."]}}